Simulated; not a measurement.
{"formula": "CoRhAs", "space_group": "P4/nmm", "property": "magnetocrystalline anisotropy and orbital moments", "method": {"name": "r²SCAN with spin–orbit coupling, in the projected form, by second variation, summed by tetrahedra", "program": "dft", "known_error": "On 20 ferromagnetic metals in our tests, given their measured structures and orders, it had the measured easy direction for 16 and the anisotropy constant within a factor of two for 10, but another order can reverse its sign. r²SCAN has no unique form for spins that can tilt. On 60 random magnets with small cells, in the DFT code but with smearing, older PAW data and coarser k-meshes, the spin–orbit part in its multicollinear form, which we trust less, differed from the projected form's by a median of 21%, and had the other sign for 6. In the projected form, second variation came within 10% of self-consistent runs for 56 of the 58 of those that had both."}, "notes": ["In the calculated order, spins are opposed in half of the Co–Co pairs at 2.56 Å and in half at 3.61 Å. The real crystal's pattern can be another.", "The anisotropy is for 0 K, and includes the dipolar energy. We haven't tested the orbital moments against measurements.", "The remaining notes are on the crystal's structure and ground state.", "r²SCAN puts the magnetic metals Cr, Fe and Co too low in energy beside many of their compounds, so one that has been made can seem unstable, most of all where that element is among its competing phases.", "r²SCAN can give a metal moments that are too large, or that the real one lacks, and can choose the wrong order."], "caution": "The crystal's structure or ground state is in some doubt; see the notes after the results.", "structure": {"origin_choice": 2, "cell": {"a": 3.614, "c": 6.002}, "sites": [["Co", "2a", 0.75, 0.25, 0], ["Rh", "2c", 0.25, 0.25, 0.3622], ["As", "2c", 0.25, 0.25, 0.7564]], "relaxed_in": "r²SCAN", "starting_structure": "a calculated one from the Alexandria database"}, "values": {"anisotropy_constant_MJ_per_m3": 0.37, "anisotropy_energy_meV_per_magnetic_atom": 0.09, "easy_axis": "[0 1 0.07]", "hard_axis": "a", "direction_is_clear_of_the_k_point_error": true, "orbital_moments_μB": {"spins along [0 1 0.07]": {"Co": 0.039, "Rh": 0.01}, "spins along [0 −0.18 1]": {"Co": 0.029, "Rh": 0.011}}}, "ground_state": {"method": "r²SCAN", "program": "dft", "energy_above_hull_meV_per_atom": 108, "magnetic_order": "antiferromagnetic"}, "notes_on_the_results": {"notes": ["Spin–orbit coupling is added to the collinear state by second variation. In r²SCAN the spin moments within atomic spheres are Co ±0.78, Rh ±0.10 μB.", "The easiest direction is [0 1 0.07]. Spins along [0 −0.18 1] cost 0.090 meV per magnetic atom more, and along a, the hardest, 0.190. The barrier between the first two is K = 0.367 MJ/m³, to within about 0.025 from the k-points and how they are summed. The order has less symmetry than the crystal, and this is for the domain whose spins are reversed by the shortest step along b and kept by that along a.", "In meV per magnetic atom, the energy along [0 −0.18 1] less that along [0 1 0.07] is made of +0.086 from spin–orbit coupling in second variation with smearing, +0.007 from removing the smearing and −0.003 from the dipolar fields between the atoms (without a sample's shape). Half the change in each element's spin–orbit energy is Co +0.027, Rh +0.062, As −0.006. That splits what two elements cause together equally between them, and would add up to the first part if second order were exact.", "Orbital moments are means over a site's atoms, projected on orthogonalised (Löwdin) atomic orbitals, in second variation, and positive where parallel to the atom's spin.", "The dipolar part is summed over the spin density of the run without spin–orbit coupling. It leaves out each atom's field on itself, taking an atom to be all the points that lie nearest to it.", "In its projected form, r²SCAN sees the spin density only along the direction that is being tested, so a tilt of the spins away from that direction has no exchange field.", "The finest k-mesh has 2,000 points. The directions' energies are summed on it by tetrahedra, which have no smearing but converge more slowly with the k-mesh. The density, the spin and orbital moments and the elements' shares have a Gaussian smearing of 0.1 eV. The PAW data and the cutoff, of 561 eV, are the defaults of the DFT code.", "The remaining notes are on the crystal's structure and ground state.", "In its magnetic order, a distortion strains the crystal by up to 0.6% and shifts atoms by up to 0.02 Å, which is averaged out in the structure that is given."]}, "run_times": {"this_property": ["r²SCAN single point (12 atoms, 250 k-points, spin-polarised): 15 s on 8 vCPUs (Intel Xeon).", "NumPy and SciPy, dipolar sum over the spin density: 2 s on 8 vCPUs (Intel Xeon).", "r²SCAN single point with force-theorem magnetic anisotropy, continued from the converged state (12 atoms, 250 k-points, 2,000-point k-mesh for the non-self-consistent bands, spin-polarised): 4.7 min on 8 vCPUs (Intel Xeon).", "Together these used 40 vCPU-minutes."]}}